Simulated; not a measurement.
{"series": "C between two crystals of Cu(111)", "what_changes": "its amount", "about": "These values are gathered from the members' own records, and the series may have further members that aren't given here. A pair of members is compared in the methods that have both. The methods disagree on it if two put it in opposite orders, each by more than any stated margin, and it's otherwise too close to tell if one is within that margin. Signs are counted likewise. A percentage is null where the mean size is within the margin. Agreement between methods doesn't show that they're right.", "quantities": [{"quantity": "the specific resistance at 300 K, in fΩ m²", "methods_and_checks": ["Landauer transmission at zero bias between perfect leads, by plane-wave DFT, with every method on one structure. The value is 1/G − (1/G₁ + 1/G₂)/2, where G₁ and G₂ are the ballistic conductances of the two leads alone. A join with foreign atoms is in the lowest form that was found with the conductors' faces free to rearrange, and not as a process would leave it. Leads of one conductor are aligned or twinned, so their clean join has no ordinary grain boundary and little or no resistance, whereas two conductors' has its own. Its values can differ twofold between nearly tied forms, or between repeats. This method missed its lab check. On sharp joins of 27 pairs of elemental metals, the main method differed from the resistances measured in cold, mostly sputtered multilayers by a factor of 1.8 on average, with 16 too high, and several off by over threefold. A magnet counted by a quarter of the sum of its two spins' resistances. Without the 4 pairs that mix most in those samples the mean factor was 1.6. Where two pairs' measurements differ by over 75%, it ordered them rightly 83% of the time. Through a layer of h-BN it was many orders of magnitude under the one measurement, whose transferred sheet may not have been in clean contact. We found no usable measurement for a conducting liner, a residue or a compound's join."], "members": [{"member": "about 3 C atoms per nm²", "note": "It has 3.0 per nm². From the bottom up, the repeat's layers of atoms around the C are 12 Cu / 12 Cu / 11 Cu + 2 C (over 0.8 Å) / 12 Cu / 12 Cu, with 2.1, 2.1, 2.1 and 2.1 Å between their mean heights. Those foreign atoms have 1 bond to each other. The plane there that the fewest bonds between the leads' atoms cross has 92% as many as in the lower crystal, counting a bond as fading from 2.6 to 2.91 Å. Other forms, in r²SCAN: 0.309 (0.01 J/m² higher) and 0.308 (0.01 J/m² higher).", "r²SCAN": 0.305, "PBEsol": 0.303, "LAK": 0.311}, {"member": "about 7.5 C atoms per nm²", "note": "It has 7.5 per nm². From the bottom up, the repeat's layers of atoms around the C are 12 Cu / 12 Cu / 10 Cu + 5 C (over 1.3 Å) / 12 Cu / 12 Cu, with 2.1, 2.1, 2.2 and 2.1 Å between their mean heights. Those foreign atoms have 4 bonds to each other. The plane there that the fewest bonds between the leads' atoms cross has 76% as many as in the lower crystal, counting a bond as fading from 2.6 to 2.91 Å. Other forms, in r²SCAN: 0.557 (0.01 J/m² higher) and 0.566 (0.01 J/m² higher).", "r²SCAN": 0.567, "PBEsol": 0.557, "LAK": 0.581}, {"member": "about 12 C atoms per nm²", "note": "It has 12.0 per nm². From the bottom up, the repeat's layers of atoms around the C are 12 Cu / 12 Cu / 2 C / 10 Cu + 2 C / 2 C / 11 Cu + 1 C / 1 C / 12 Cu / 12 Cu, with 2.1, 1.5, 0.7, 1.1, 1.1, 0.8, 1.3 and 2.1 Å between their mean heights. Those foreign atoms have 8 bonds to each other. The plane there that the fewest bonds between the leads' atoms cross has 69% as many as in the lower crystal, counting a bond as fading from 2.6 to 2.91 Å. Other forms, in r²SCAN: 0.828 (0.02 J/m² higher) and 0.841 (0.05 J/m² higher).", "r²SCAN": 0.828, "PBEsol": 0.806, "LAK": 0.855}], "agreement": {"margin": 0.02, "all methods": {"on_each_member's_sign": {"agree": 3, "disagree": 0}, "on_each_pair's_order": {"agree": 3, "disagree": 0}}, "PBEsol against r²SCAN": {"on_each_member's_sign": {"agree": 3, "disagree": 0}, "on_each_pair's_order": {"agree": 3, "disagree": 0}, "mean_difference": -0.0113, "mean_absolute_difference_as_percent_of_the_mean_size": 2.0, "mean_absolute_difference_in_changes_between_members_as_percent_of_their_mean_size": 3.8}, "LAK against r²SCAN": {"on_each_member's_sign": {"agree": 3, "disagree": 0}, "on_each_pair's_order": {"agree": 3, "disagree": 0}, "mean_difference": 0.0157, "mean_absolute_difference_as_percent_of_the_mean_size": 2.8, "mean_absolute_difference_in_changes_between_members_as_percent_of_their_mean_size": 4.0}}}, {"quantity": "the least work of separation that was found, with the foreign atoms free to take either face, in J/m²", "methods_and_checks": ["Plane-wave DFT, at 0 K, with the other methods as single points. A join with foreign atoms is in the lowest form that was found with the conductors' faces free to rearrange, and not as a process would leave it. Leads of one conductor are aligned or twinned, so their clean join has no ordinary grain boundary and little or no resistance, whereas two conductors' has its own. Its values can differ twofold between nearly tied forms, or between repeats. The work of separation is the least that was found for a cut at the join, with the foreign atoms free to take any place on either face, so a fast crack may need more. The leads' atoms only relax after each such move, though that can rebuild a face. None comes from or goes to the bulk on parting, so the faces keep any vacancies of the join. Works of adhesion missed our lab check, on 12 similar pairs, nearly all with Cu. Clean cells at 0 K differed from the measurements, most of which were made hot, by 99% of their size on average (10 too high)."], "members": [{"member": "about 3 C atoms per nm²", "note": "It has 3.0 per nm². From the bottom up, the repeat's layers of atoms around the C are 12 Cu / 12 Cu / 11 Cu + 2 C (over 0.8 Å) / 12 Cu / 12 Cu, with 2.1, 2.1, 2.1 and 2.1 Å between their mean heights. Those foreign atoms have 1 bond to each other. The plane there that the fewest bonds between the leads' atoms cross has 92% as many as in the lower crystal, counting a bond as fading from 2.6 to 2.91 Å.", "r²SCAN": 2.79, "PBEsol": 2.99, "RPBE": 1.94}, {"member": "about 7.5 C atoms per nm²", "note": "It has 7.5 per nm². From the bottom up, the repeat's layers of atoms around the C are 12 Cu / 12 Cu / 10 Cu + 5 C (over 1.3 Å) / 12 Cu / 12 Cu, with 2.1, 2.1, 2.2 and 2.1 Å between their mean heights. Those foreign atoms have 4 bonds to each other. The plane there that the fewest bonds between the leads' atoms cross has 76% as many as in the lower crystal, counting a bond as fading from 2.6 to 2.91 Å.", "r²SCAN": 2.4, "PBEsol": 2.69, "RPBE": 1.56}, {"member": "about 12 C atoms per nm²", "note": "It has 12.0 per nm². From the bottom up, the repeat's layers of atoms around the C are 12 Cu / 12 Cu / 2 C / 10 Cu + 2 C / 2 C / 11 Cu + 1 C / 1 C / 12 Cu / 12 Cu, with 2.1, 1.5, 0.7, 1.1, 1.1, 0.8, 1.3 and 2.1 Å between their mean heights. Those foreign atoms have 8 bonds to each other. The plane there that the fewest bonds between the leads' atoms cross has 69% as many as in the lower crystal, counting a bond as fading from 2.6 to 2.91 Å. On parting, 10 Cu of the leads moved by over 1 Å (up to 2.8), and the work includes whatever that rebuilding gains.", "r²SCAN": 2.26, "PBEsol": 2.6, "RPBE": 1.45}], "agreement": {"margin": 0.05, "all methods": {"on_each_member's_sign": {"agree": 3, "disagree": 0}, "on_each_pair's_order": {"agree": 3, "disagree": 0}}, "PBEsol against r²SCAN": {"on_each_member's_sign": {"agree": 3, "disagree": 0}, "on_each_pair's_order": {"agree": 3, "disagree": 0}, "mean_difference": 0.277, "mean_absolute_difference_as_percent_of_the_mean_size": 11.1, "mean_absolute_difference_in_changes_between_members_as_percent_of_their_mean_size": 26.4}, "RPBE against r²SCAN": {"on_each_member's_sign": {"agree": 3, "disagree": 0}, "on_each_pair's_order": {"agree": 3, "disagree": 0}, "mean_difference": -0.833, "mean_absolute_difference_as_percent_of_the_mean_size": 33.6, "mean_absolute_difference_in_changes_between_members_as_percent_of_their_mean_size": 7.5}}}]}